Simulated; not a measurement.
{"formula": "CaNi12", "space_group": "I4/mmm", "property": "Bader charges", "method": {"name": "r²SCAN, with Bader's analysis of the density", "program": "our DFT code", "known_error": "In our tests on over 100 crystals, our DFT code's and VASP's mean charges of an element differed by 0.01 e in the median, and by about 0.3 e at most, in perchlorates, where our DFT code's match a calculation with all the electrons."}, "notes": ["Sites are numbered by element in the order of the structure's list, and are given only where an element's atoms differ by 0.05 e or more.", "A Bader charge is not an oxidation state: in a salt it's usually smaller, and in an alloy it also counts how the atoms share the space.", "Our own script averages the atoms' charges, and gives any maximum of the density on a bond between two like atoms of a non-metal or metalloid to those atoms.", "Electrons between the atoms, as in an electride, count as an atom's unless the density has a maximum there.", "The remaining notes are on the crystal's structure and ground state.", "r²SCAN can give a metal moments that are too large, or that the real one lacks, and can choose the wrong order."], "values": {"mean_charges_e": {"Ca": 1.36, "Ni": -0.11}, "charges_of_unlike_sites_e": {"Ni1": -0.17, "Ni2": -0.01, "Ni3": -0.17}, "mean_basin_volumes_Å3": {"Ca": 11.7, "Ni": 11.9}}, "structure": {"cell": {"a": 8.169, "c": 4.633}, "sites": [["Ca", "2a", 0, 0, 0], ["Ni", "8f", 0.25, 0.25, 0.25], ["Ni", "8i", 0.3564, 0, 0], ["Ni", "8j", 0.2722, 0.5, 0]], "relaxed_in": "r²SCAN", "starting_structure": "a calculated one from the Alexandria database"}, "ground_state": {"method": "r²SCAN", "program": "our DFT code", "energy_above_hull_meV_per_atom": 43, "magnetic_order": "ferromagnetic"}, "run_times": {"this_property": ["Our DFT code, r²SCAN single point with Bader charges (13 atoms, 648 k-points, spin-polarised): 49 s on 16 vCPUs (AMD EPYC)."]}}